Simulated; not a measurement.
{"formula": "La2Nb2O5Se2", "space_group": "I4/mmm", "property": "a calculation that gave no result", "of": {"calculation": "magnetocrystalline anisotropy", "settings": {"functional": "r2SCAN", "self-consistent": false}}, "method": {"name": "magnetocrystalline anisotropy, for the crystal as relaxed in r²SCAN", "program": "dft"}, "notes": ["The remaining notes are on the crystal's structure and ground state.", "Without a U, r²SCAN can turn an insulating oxide or halide with moments into a metal.", "r²SCAN can give a metal moments that are too large, or that the real one lacks, and can choose the wrong order."], "caution": "The crystal's structure or ground state is in some doubt; see the notes after the results.", "structure": {"cell": {"a": 4.095, "c": 23.597}, "sites": [["La", "4e", 0, 0, 0.3416], ["Nb", "4e", 0, 0, 0.0799], ["O", "2a", 0, 0, 0], ["O", "8g", 0, 0.5, 0.0922], ["Se", "4e", 0, 0, 0.2013]], "relaxed_in": "r²SCAN", "starting_structure": "a calculated one from the Alexandria database"}, "ground_state": {"method": "r²SCAN", "program": "dft", "energy_above_hull_meV_per_atom": 94, "magnetic_order": "ferromagnetic", "kind_of_order_is_decided_in_this_method": false}, "notes_on_the_results": {"notes": ["The anisotropy is not settled, since the spins' response to spin–orbit coupling could not be solved.", "The remaining notes are on the crystal's structure and ground state.", "The magnetic order is undecided, since the lowest states are too close to rank with confidence."]}, "run_times": {"this_calculation": ["r²SCAN single point with force-theorem magnetic anisotropy, stopped by an error (11 atoms, 243 k-points, spin-polarised): 21 s on 16 vCPUs (Intel Xeon)."]}}